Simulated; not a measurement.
{"formula": "Mn5Co4Ru", "space_group": "P4/mmm", "property": "orbital make-up of the electronic states", "method": {"name": "r²SCAN, with Löwdin's projections of the states", "program": "our DFT code", "known_error": "In our tests on 61 crystals, our DFT code and VASP agreed within 0.05 eV on a centre and 1 point on a share nine times in ten, but another choice of orbitals often changes a share by 10 to 60% of itself, and typically moves a centre by 0.1 eV, or by 0.3 for an early metal's d and 0.7 for a metal's p."}, "notes": ["Our DFT code projects the states on free atoms' orbitals, made orthogonal by Löwdin's method, and our own script averages over energy, so counts and shares are approximate.", "A shell's centre is the mean energy of the middle 80% of its filled states, over all its element's atoms, and its marks are the means around their 10% and 90% points. Its count includes its share of the bonds, so a formally empty shell has one too.", "Energies are from the Fermi level, and states are counted down to −12 eV. A shell may have gaps between its marks, so its centre is a mean and needn't be a level. Weight in a distant band can pull a mark far out, and the centre too.", "Densities of states are of both spins, and are converged to about 5%, except beside narrow peaks and in dips. Those at the Fermi level are averaged over about 0.1 eV, so beside a steep edge they take in its tail.", "The rest of the states lies in shells that aren't named, such as most elements' outer s, or in no orbital, as between the atoms. Most metals' empty p shells aren't projected on, so their neighbours' counts and shares take in part of that weight.", "The remaining notes are on the crystal's structure and ground state.", "r²SCAN puts the magnetic metals Cr, Fe and Co too low in energy beside many of their compounds, so one that has been made can seem unstable, most of all where that element is among its competing phases.", "r²SCAN can give a metal moments that are too large, or that the real one lacks, and can choose the wrong order.", "r²SCAN's large moments on Mn made several metals' volumes over 5% too large in our tests."], "structure": {"cell": {"a": 2.863, "c": 14.515}, "sites": [["Mn", "1a", 0, 0, 0], ["Mn", "2g", 0, 0, 0.1943], ["Mn", "2g", 0, 0, 0.3889], ["Co", "2h", 0.5, 0.5, 0.0969], ["Co", "2h", 0.5, 0.5, 0.293], ["Ru", "1d", 0.5, 0.5, 0.5]], "relaxed_in": "r²SCAN", "starting_structure": "a calculated one from the Alexandria database"}, "values": {"filled_shells": {"Mn 3d": {"electrons_per_atom": 5.7, "centre_eV": -2.22, "lower_mark_eV": -4.3, "upper_mark_eV": -0.7}, "Co 3d": {"electrons_per_atom": 7.9, "centre_eV": -1.84, "lower_mark_eV": -3.8, "upper_mark_eV": -0.7}, "Ru 4d": {"electrons_per_atom": 7.4, "centre_eV": -2.88, "lower_mark_eV": -4.9, "upper_mark_eV": -0.8}}, "states_at_the_fermi_level_per_eV_per_atom": 0.69, "mean_states_per_eV_per_atom_in_ranges_from_the_fermi_level": {"−1.5 to 0 eV": 1.95, "−0.3 to 0 eV": 0.77, "0 to 0.3 eV": 0.6, "0 to 1.5 eV": 0.4}, "shares_at_the_fermi_level_percent": {"Mn 3d": 40, "Co 3d": 35, "Ru 4d": 11, "the rest": 13}, "states_at_the_fermi_level_per_eV_per_atom_of_its_element": {"Mn 3d": 0.56, "Co 3d": 0.6, "Ru 4d": 0.79}}, "ground_state": {"method": "r²SCAN", "program": "our DFT code", "energy_above_hull_meV_per_atom": 57, "magnetic_order": "ferrimagnetic"}, "notes_on_the_results": {"notes": ["Within 1.5 eV of the Fermi level the density of states, per eV and atom and averaged over about 0.1 eV, is highest (3.09) at −1.05 eV. It stays above half of that from −1.78 to −0.63 eV, which reaches beyond those 1.5 eV. Within 1.5 eV of the Fermi level it is lowest (0.29) at +1.15 eV."]}, "run_times": {"this_property": ["Our DFT code, r²SCAN single point with density of states (10 atoms, 432 k-points, 2,645-point k-mesh for the density of states, spin-polarised): 85 s on 16 vCPUs (Intel Xeon)."]}}